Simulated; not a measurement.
{"formula": "ZrB12", "space_group": "Fm-3m", "property": "the elastic constants, and the bulk, shear and Young's moduli", "method": {"name": "small strains, starting from the crystal as relaxed in revPBE+D3", "program": "our DFT code", "run_in": "revPBE+D3", "as_run": ["Our DFT code strained the relaxed crystal, in revPBE+D3."], "in_general": "The cell is strained slightly along each independent direction, its atoms are relaxed, and the elastic constants are read from the stresses, in the ground state's own method and magnetic order. The moduli are Hill's means for a dense polycrystal at 0 K. They say how a perfect crystal gives at first, and nothing of when it yields or breaks. Our DFT code, VASP or ABINIT gives the forces and stresses, and our own scripts fit the constants to them. Outside our DFT code they also relax the atoms, and they correct VASP's stress for its cutoff."}, "notes": ["Our DFT code strained the relaxed crystal, in revPBE+D3."], "structure": {"cell": {"a": 7.322}, "sites": [["Zr", "4a", 0, 0, 0], ["B", "48i", 0.5, 0.1697, 0.1697]], "relaxed_in": "revPBE+D3", "starting_structure": "a measured one from the Crystallography Open Database"}, "values": {"bulk_modulus_in_GPa": 245, "shear_modulus_in_GPa": 217, "Young's_modulus_in_GPa": 503}, "notes_on_the_results": {"notes": ["Elastic constants in GPa (atoms relaxed under strains of about 2%): C₁₁ = 455, C₁₂ = 139, C₄₄ = 270.", "A polycrystal, by Hill's mean: bulk modulus 245 GPa, shear modulus 217 GPa, Young's modulus 503 GPa, Poisson's ratio 0.16."]}, "run_times": {"this_calculation": ["Our DFT code, revPBE+D3 relaxation in a fixed cell for the elastic constants, 2 runs (13 atoms, 13×13×13 k-mesh): 7 s (3 steps) and 19 s (5 steps) on 16 vCPUs (AMD EPYC)."]}}